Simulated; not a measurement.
{"title": "Cd in place of Ga, by its depth in GaSb(110)", "sort": "surface segregation", "process": "epitaxy on GaSb from the vapour, or its doping, pretreatment or contamination", "equation": "Cd (deep) + Ga (shallow) → Cd (shallow) + Ga (deep)", "surface": "GaSb(110): unreconstructed, and the face of cleavage rather than the usual one of growth. It is clean.", "series": [{"series": "surface segregation, as the dopant changes (its sublattice: cation sites; crystal: GaSb; face: (110); cover: none)", "what_changes": "the dopant", "here": "Cd"}, {"series": "surface segregation, as the crystal changes (dopant: Cd; its sublattice: cation sites; face: (110); cover: none)", "what_changes": "the crystal", "here": "GaSb"}], "method": {"slab": "The slab has 9 atomic layers, and was built at the bulk's r²SCAN+rVV10 lattice constants. Its lowest layer is held, as is the underside's ending of H. The top's reconstruction and cover were chosen, and weren't tested against others. The dopant was relaxed from the lattice's sites. No other form, such as an interstitial, was searched for. For this record DFT relaxed all but the 24 held atoms of the slab's 120 (CdGa₅₃Sb₅₄H₁₂), in a periodic cell of 12.95 by 12.21 Å at 90° (1.58 nm²) that is 32.5 Å high.", "dft": "Plane-wave PAW DFT in our DFT code, with a cutoff of 510 eV (around which the plane waves fade out), a 2×2 mesh of k-points shifted from Γ by 0.5 and 0.5 of a step, Gaussian smearing of 0.02 eV and a dipole correction. Structures were converged on r²SCAN+rVV10's own forces, to 0.03 eV/Å unless a doubt says otherwise, by our optimiser, in which a learned potential only chooses the next point. Each energy is then a single point with a search for lower electronic states, magnetic ones included. The values in HSE06-D3(BJ), rev-vdW-DF2 and RPBE are such single points on r²SCAN+rVV10's structures, and not those methods' own minima or saddles. RPBE has no dispersion term, so can put a state that dispersion binds, as it does a large adsorbed molecule, far too high.", "search": "Each slab was relaxed by DFT from the built lattice, with no search for rebuilt forms, so a lower form may exist."}, "known_errors": ["This sort of step missed our check against measurements. Against 6 measured segregation enthalpies on Si(001) and Ge(001), r²SCAN+rVV10 was off by 0.29 eV on average (53% of their mean size), and too low in 4. On the same structures the error was 0.30 eV (53%) in HSE06-D3(BJ), 0.26 eV (47%) in rev-vdW-DF2, 0.28 eV (51%) in RPBE. Of 9 differences over 0.3 eV between those cases, r²SCAN+rVV10 had the right sign in 8, and was off by 0.39 eV (72%) on average. The references are all one laboratory's, from growth that may not have reached equilibrium, and no compound was checked.", "On our structures, mostly of non-metals, VASP's single points repeated 133 of r²SCAN+rVV10's barriers to 0.008 eV on average (1% of their mean size), and 159 reaction energies to 0.012 eV (1%). A finer k-mesh moved such values by under 0.01 eV on average (under 1%), and by 0.17 eV at most.", "Segregation energies can depend more on the k-mesh than that average, where the dopant gives a carrier. A dopant can also give its carrier to the surface's own states, and its energy then needn't have levelled off by the deep reference's layer.", "Energies are electronic ones, extrapolated to no smearing, with no zero-point, thermal or entropy terms and no spin–orbit coupling. They hold for this slab and coverage, and the slab's size wasn't varied for this case."], "values": [{"quantity": "segregation energy to the top atomic layer", "definition": "The neutral slab's energy with the Cd atom there, less that with it in the sixth atomic layer, so it's negative where the shallower site is favoured. There is one Cd atom to 158 Å² of the face, so neither state is the dilute bulk's.", "eV": {"r²SCAN+rVV10": -0.27, "HSE06-D3(BJ)": -0.28, "rev-vdW-DF2": -0.23, "RPBE": -0.29}, "agreement": "The slab's 3 methods with dispersion agree on the sign, and span 0.05 eV, or 19% of r²SCAN+rVV10's value. RPBE, without dispersion, has the same sign as r²SCAN+rVV10."}, {"quantity": "segregation energy to the second atomic layer", "definition": "As for the value before, at this site.", "eV": {"r²SCAN+rVV10": -0.19, "HSE06-D3(BJ)": -0.17, "rev-vdW-DF2": -0.2, "RPBE": -0.25}, "agreement": "The slab's 3 methods with dispersion agree on the sign, and span 0.03 eV, or 16% of r²SCAN+rVV10's value. RPBE, without dispersion, has the same sign as r²SCAN+rVV10."}, {"quantity": "segregation energy to the third atomic layer", "definition": "As for the value before, at this site.", "eV": {"r²SCAN+rVV10": -0.03, "HSE06-D3(BJ)": -0.04, "rev-vdW-DF2": 0.0, "RPBE": 0.01}, "agreement": "The slab's 3 methods with dispersion span 0.04 eV."}, {"quantity": "segregation energy to the fourth atomic layer", "definition": "As for the value before, at this site.", "eV": {"r²SCAN+rVV10": -0.02, "HSE06-D3(BJ)": -0.02, "rev-vdW-DF2": -0.01, "RPBE": -0.01}, "agreement": "The slab's 3 methods with dispersion agree on the sign, and span 0.01 eV."}], "notes": ["HSE06-D3(BJ)'s values are less sure, since the program warned of the state “Cd in the top atomic layer”, the state “Cd in the second atomic layer”, the state “Cd in the third atomic layer”, the state “Cd in the fourth atomic layer” and the state “Cd in the sixth atomic layer” (gap may close).", "In HSE06-D3(BJ) the atoms' moments differ much from r²SCAN+rVV10's in the state “Cd in the second atomic layer”, the state “Cd in the third atomic layer”, the state “Cd in the fourth atomic layer” and the state “Cd in the sixth atomic layer”."], "states": {"about": "All of these are r²SCAN+rVV10's, unless a key names another method. An atom's number is its place in the cell, and a bonded neighbour is any atom within about 1.3 times the sum of the covalent radii, which at a saddle can be a mere contact. Atoms' moments are Hirshfeld's. A slab's gap and edges are those of the whole thin slab at its k-points, surface states and underside included, so they aren't the material's own. Those points omit Γ, so they can overstate even the slab's gap, and serve only to compare states. The dipole is the whole cell's, and is positive where its positive end is on top.", "each": [{"state": "Cd in the top atomic layer", "formula": "CdGa₅₃Sb₅₄H₁₂", "forms_relaxed_by_dft": 1, "bonded_neighbours_Å": {"Cd8": "Sb20 2.77, Sb4 2.77, Sb5 2.77"}, "bader_charges_e": {"Cd8": 0.3}, "moments_muB": {"cell": 0.88}, "gap_eV": {"r²SCAN+rVV10": 0.04, "HSE06-D3(BJ)": 0.09}, "dipole_e_Å": -0.19, "positions_Å": "Sb4 2.01 4.16 25.02; Sb5 6.62 4.17 25.02; Cd8 4.31 5.54 24.35; Sb20 4.32 7.59 22.50"}, {"state": "Cd in the second atomic layer", "formula": "CdGa₅₃Sb₅₄H₁₂", "forms_relaxed_by_dft": 1, "bonded_neighbours_Å": {"Cd16": "Sb14 2.80, Sb13 2.80, Sb4 2.82, Sb28 2.84"}, "bader_charges_e": {"Cd16": 0.29}, "gap_eV": {"r²SCAN+rVV10": 0.0, "HSE06-D3(BJ)": 0.07}, "dipole_e_Å": -0.21, "positions_Å": "Sb4 2.17 4.62 25.34; Sb13 0.00 1.46 22.51; Sb14 4.32 1.46 22.52; Cd16 2.17 3.21 22.91; Sb28 2.16 4.51 20.38"}, {"state": "Cd in the third atomic layer", "formula": "CdGa₅₃Sb₅₄H₁₂", "forms_relaxed_by_dft": 1, "bonded_neighbours_Å": {"Cd32": "Sb29 2.75, Sb44 2.75, Sb28 2.76, Sb20 2.76"}, "bader_charges_e": {"Cd32": 0.27}, "gap_eV": {"r²SCAN+rVV10": 0.0, "HSE06-D3(BJ)": 0.06}, "dipole_e_Å": -0.11, "positions_Å": "Sb20 4.33 7.70 22.64; Sb28 2.10 4.43 20.38; Sb29 6.55 4.43 20.38; Cd32 4.33 6.06 20.42; Sb44 4.32 7.60 18.13"}, {"state": "Cd in the fourth atomic layer", "formula": "CdGa₅₃Sb₅₄H₁₂", "forms_relaxed_by_dft": 1, "bonded_neighbours_Å": {"Cd40": "Sb28 2.74, Sb38 2.74, Sb37 2.75, Sb52 2.76"}, "bader_charges_e": {"Cd40": 0.28}, "gap_eV": {"r²SCAN+rVV10": 0.0, "HSE06-D3(BJ)": 0.06}, "dipole_e_Å": -0.04, "positions_Å": "Sb28 2.17 4.55 20.48; Sb37 -0.06 1.38 18.17; Sb38 4.39 1.38 18.17; Cd40 2.17 2.99 18.23; Sb52 2.16 4.54 15.95"}, {"state": "Cd in the sixth atomic layer", "formula": "CdGa₅₃Sb₅₄H₁₂", "forms_relaxed_by_dft": 1, "bonded_neighbours_Å": {"Cd64": "Sb52 2.74, Sb62 2.74, Sb76 2.74, Sb61 2.75"}, "bader_charges_e": {"Cd64": 0.28}, "gap_eV": {"r²SCAN+rVV10": 0.0, "HSE06-D3(BJ)": 0.06}, "dipole_e_Å": 0.1, "positions_Å": "Sb52 2.16 4.55 16.13; Sb61 -0.06 1.38 13.88; Sb62 4.38 1.38 13.88; Cd64 2.16 2.99 13.88; Sb76 2.16 4.54 11.61"}]}, "run_times": ["r²SCAN+rVV10 relaxation in our DFT code, with the learned potential PET-MAD choosing the steps, 5 runs (120 atoms): 595 to 1,248 s each on 32 vCPUs (AMD EPYC, Intel Xeon).", "r²SCAN+rVV10 single point in our DFT code, with a search for lower electronic states, 5 runs (120 atoms): 331 to 825 s each on 32 vCPUs (AMD EPYC, Intel Xeon).", "rev-vdW-DF2 single point in our DFT code, with a search for lower electronic states, 5 runs (120 atoms): 156 to 460 s each on 32 vCPUs (AMD EPYC, Intel Xeon).", "RPBE single point in our DFT code, with a search for lower electronic states, 5 runs (120 atoms): 125 to 264 s each on 32 vCPUs (AMD EPYC, Intel Xeon).", "HSE06-D3(BJ) single point in our DFT code, with a search for lower electronic states, 4 runs (120 atoms): 789 to 1,055 s each on 60 vCPUs (AMD EPYC).", "HSE06-D3(BJ) single point in our DFT code, with a search for lower electronic states (120 atoms): 51 s on one H100."]}